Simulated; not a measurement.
{"formula": "YbTe", "space_group": "Fm-3m", "property": "formation and cohesive energy", "units": {"formation energy": "eV per atom", "cohesive energy": "eV per atom"}, "notes": ["The measured volume is a single paper's, mostly at room temperature, and other papers' can differ from it by 1 or 2%.", "These energies are for 0 K, without zero-point motion, and without spin–orbit coupling unless their method names it.", "The starting structure is a measured one from the Crystallography Open Database, with 2 atoms in the primitive cell.", "A method without structure_from relaxed the crystal itself. Its time sums all of its runs on this crystal, with any search of magnetic orders. A method with structure_from starts from that ground state, whose runs its time leaves out, and so does one with relaxed_again_from, which then relaxes the crystal by its own method. Runs on elements and free atoms, which many crystals share, are mostly left out too. Machines differ, so like runs' times can differ severalfold. K-points are counted before symmetry."], "calculated": {"the local density approximation": [{"method": "LDA", "program": "our DFT code", "notes": ["Its PAW files were made for PBE, and in tests two programs' LDA formation energies typically differed by 0.01 eV per atom, and by 0.02 in oxides."], "values": {"formation energy": -1.584}, "volume_above_measured_percent": -13.2, "vCPU_hours": 0.03, "longest_run": "Our DFT code, LDA relaxation (2 atoms, 16×16×16 k-mesh, 4 steps): 9 s on 4 vCPUs (Intel Xeon)"}], "GGAs": [{"method": "AM05", "program": "VASP 6.6.1", "values": {"formation energy": -1.515}, "volume_above_measured_percent": -8.9}, {"method": "BLYP", "program": "our DFT code", "values": {"formation energy": -1.56}, "volume_above_measured_percent": 4.8, "vCPU_hours": 0.029, "longest_run": "Our DFT code, BLYP relaxation (2 atoms, 15×15×15 k-mesh, 2 steps): 5 s on 4 vCPUs (Intel Xeon)"}, {"method": "PBE", "program": "VASP 6.6.1", "values": {"formation energy": -1.515}, "volume_above_measured_percent": -3.5}, {"method": "PBE", "program": "our DFT code", "values": {"formation energy": -1.523}, "volume_above_measured_percent": -3.0, "vCPU_hours": 0.031, "longest_run": "Our DFT code, PBE relaxation (2 atoms, 11×11×11 k-mesh, 4 steps): 8 s on 4 vCPUs (Intel Xeon)"}, {"method": "PBEsol", "program": "our DFT code", "values": {"formation energy": -1.552}, "volume_above_measured_percent": -9.4, "vCPU_hours": 0.077, "longest_run": "Our DFT code, PBEsol relaxation (2 atoms, 15×15×15 k-mesh, 3 steps): 23 s on 4 vCPUs (Intel Xeon)"}, {"method": "PBEsol", "program": "VASP 6.6.1", "values": {"formation energy": -1.544}, "volume_above_measured_percent": -9.9}, {"method": "revPBE", "program": "our DFT code", "values": {"formation energy": -1.51}, "volume_above_measured_percent": 0.8, "vCPU_hours": 0.026, "longest_run": "Our DFT code, revPBE relaxation (2 atoms, 15×15×15 k-mesh, 2 steps): 6 s on 4 vCPUs (Intel Xeon)"}, {"method": "RPBE", "program": "our DFT code", "values": {"formation energy": -1.492}, "volume_above_measured_percent": 2.3, "vCPU_hours": 0.031, "longest_run": "Our DFT code, RPBE single point (2 atoms, 9×9×9 k-mesh, spin-polarised, light settings): 10 s on 4 vCPUs (Intel Xeon)"}], "GGAs with dispersion forces": [{"method": "BEEF-vdW", "program": "VASP 6.6.1", "values": {"formation energy": -1.527}, "volume_above_measured_percent": 2.2}, {"method": "optB86b-vdW", "program": "VASP 6.6.1", "values": {"formation energy": -1.565}, "volume_above_measured_percent": -6.7}, {"method": "optB88-vdW", "program": "VASP 6.6.1", "values": {"formation energy": -1.588}, "volume_above_measured_percent": -4.3}, {"method": "PBE+D3", "program": "our DFT code", "values": {"formation energy": -1.565}, "volume_above_measured_percent": -8.5, "vCPU_hours": 0.037, "longest_run": "Our DFT code, PBE+D3 relaxation (2 atoms, 11×11×11 k-mesh, 5 steps): 10 s on 4 vCPUs (Intel Xeon)"}, {"method": "rev-vdW-DF2", "program": "VASP 6.6.1", "values": {"formation energy": -1.552}, "volume_above_measured_percent": -6.2}, {"method": "revPBE+D3", "program": "our DFT code", "values": {"formation energy": -1.583}, "volume_above_measured_percent": -9.7, "vCPU_hours": 0.028, "longest_run": "Our DFT code, revPBE+D3 relaxation (2 atoms, 15×15×15 k-mesh, 3 steps): 7 s on 4 vCPUs (Intel Xeon)"}, {"method": "rVV10", "program": "VASP 6.6.1", "values": {"formation energy": -1.473}, "volume_above_measured_percent": -2.5}, {"method": "vdW-DF-cx", "program": "VASP 6.6.1", "values": {"formation energy": -1.567}, "volume_above_measured_percent": -8.4}, {"method": "vdW-DF2", "program": "VASP 6.6.1", "values": {"formation energy": -1.515}, "volume_above_measured_percent": 6.7}, {"method": "vdW-DF3-opt2", "program": "VASP 6.6.1", "values": {"formation energy": -1.552}, "volume_above_measured_percent": -6.9}], "meta-GGAs": [{"method": "LAK", "program": "VASP 6.6.1", "values": {"formation energy": -1.625}, "volume_above_measured_percent": 0.7}, {"method": "MS2", "program": "VASP 6.6.1", "values": {"formation energy": -1.591}, "volume_above_measured_percent": -8.5}, {"method": "OFR2", "program": "VASP 6.6.1", "notes": ["In our tests this functional took one or more elements, which it isn't run on, to energies that seem too low by over 0.1 eV per atom. A compound could do the same."], "values": {"formation energy": -1.689}, "volume_above_measured_percent": -8.7}, {"method": "revTPSS", "program": "VASP 6.6.1", "notes": ["In our tests this functional took one or more elements, which it isn't run on, to energies that seem too low by over 0.1 eV per atom. A compound could do the same."], "values": {"formation energy": -1.612}, "volume_above_measured_percent": -8.2}, {"method": "r²SCAN", "program": "our DFT code", "values": {"formation energy": -1.827, "cohesive energy": 3.97}, "volume_above_measured_percent": -4.2, "vCPU_hours": 0.084, "longest_run": "Our DFT code, r²SCAN relaxation (2 atoms, 15×15×15 k-mesh, 2 steps): 35 s on 4 vCPUs (Intel Xeon)"}, {"method": "r²SCAN", "program": "VASP 6.6.1", "values": {"formation energy": -1.817, "cohesive energy": 3.98}, "volume_above_measured_percent": -4.4}, {"method": "r²SCAN", "program": "ABINIT 10.8.3", "values": {"formation energy": -1.766}, "volume_above_measured_percent": -4.3}, {"method": "r²SCAN+D3", "program": "our DFT code", "values": {"formation energy": -1.852}, "volume_above_measured_percent": -6.6, "vCPU_hours": 0.091, "longest_run": "Our DFT code, r²SCAN+D3 relaxation (2 atoms, 15×15×15 k-mesh, 3 steps): 41 s on 4 vCPUs (Intel Xeon)"}, {"method": "r²SCAN+D4", "program": "our DFT code", "values": {"formation energy": -1.842}, "volume_above_measured_percent": -5.5, "vCPU_hours": 0.096, "longest_run": "Our DFT code, r²SCAN+D4 relaxation (2 atoms, 15×15×15 k-mesh, 3 steps): 44 s on 4 vCPUs (Intel Xeon)"}, {"method": "r²SCAN+rVV10", "program": "our DFT code", "values": {"formation energy": -1.84, "cohesive energy": 4.21}, "volume_above_measured_percent": -6.5, "vCPU_hours": 0.072, "longest_run": "Our DFT code, r²SCAN+rVV10 relaxation (2 atoms, 15×15×15 k-mesh, 3 steps): 15 s on 4 vCPUs (Intel Xeon)"}, {"method": "r²SCAN-L", "program": "VASP 6.6.1", "notes": ["In our tests this functional took one or more elements, which it isn't run on, to energies that seem too low by over 0.1 eV per atom. A compound could do the same."], "values": {"formation energy": -1.721}, "volume_above_measured_percent": -3.8}, {"method": "SCAN", "program": "VASP 6.6.1", "values": {"formation energy": -1.688}, "volume_above_measured_percent": -6.1}, {"method": "r²SCAN+rVV10, corrected for spin–orbit coupling", "program": "our DFT code", "structure_from": "r²SCAN+rVV10", "spin_orbit_shift_from": {"formation energy": "r²SCAN+rVV10+SOC in our DFT code"}, "values": {"formation energy": -1.801}, "vCPU_hours": 0.12, "longest_run": "Our DFT code, r²SCAN+rVV10+SOC single point with density of states (2 atoms, 13×13×13 k-mesh): 28 s on 16 vCPUs (Intel Xeon)"}, {"method": "r²SCAN, corrected for spin–orbit coupling", "program": "our DFT code", "structure_from": "r²SCAN", "spin_orbit_shift_from": {"formation energy": "r²SCAN+SOC in our DFT code"}, "values": {"formation energy": -1.786}, "vCPU_hours": 0.029, "longest_run": "Our DFT code, r²SCAN+SOC single point with density of states (2 atoms, 13×13×13 k-mesh): 26 s on 4 vCPUs (Intel Xeon)"}], "hybrid functionals": [{"method": "B3LYP", "program": "our DFT code", "values": {"formation energy": -1.822}, "volume_above_measured_percent": 6.3, "vCPU_hours": 1.5, "longest_run": "Our DFT code, B3LYP relaxation (2 atoms, 9×9×9 k-mesh, 5 steps): 4.9 min on 16 vCPUs (Intel Xeon)"}, {"method": "HSE06", "program": "our DFT code", "values": {"formation energy": -1.802}, "volume_above_measured_percent": 1.6, "vCPU_hours": 1.1, "longest_run": "Our DFT code, HSE06 relaxation (2 atoms, 9×9×9 k-mesh, 4 steps): 3.6 min on 16 vCPUs (Intel Xeon)"}, {"method": "HSE06+D3", "program": "our DFT code", "values": {"formation energy": -1.884}, "volume_above_measured_percent": -5.7, "vCPU_hours": 1.2, "longest_run": "Our DFT code, HSE06+D3 relaxation (2 atoms, 9×9×9 k-mesh, 4 steps): 4.0 min on 16 vCPUs (Intel Xeon)"}, {"method": "HSEsol", "program": "our DFT code", "values": {"formation energy": -1.824}, "volume_above_measured_percent": -2.7, "vCPU_hours": 1.4, "longest_run": "Our DFT code, HSEsol relaxation (2 atoms, 9×9×9 k-mesh, 4 steps): 4.7 min on 16 vCPUs (Intel Xeon)"}, {"method": "PBE0", "program": "our DFT code", "values": {"formation energy": -1.826}, "volume_above_measured_percent": 1.6, "vCPU_hours": 1.3, "longest_run": "Our DFT code, PBE0 relaxation (2 atoms, 9×9×9 k-mesh, 4 steps): 4.2 min on 16 vCPUs (Intel Xeon)"}, {"method": "r²SCAN0", "program": "our DFT code", "values": {"formation energy": -2.024}, "volume_above_measured_percent": 0.8, "vCPU_hours": 1.4, "longest_run": "Our DFT code, r²SCAN0 relaxation (2 atoms, 9×9×9 k-mesh, 4 steps): 4.3 min on 16 vCPUs (Intel Xeon)"}, {"method": "r²SCANh", "program": "our DFT code", "values": {"formation energy": -1.922}, "volume_above_measured_percent": -1.4, "vCPU_hours": 1.5, "longest_run": "Our DFT code, r²SCANh relaxation (2 atoms, 9×9×9 k-mesh, 4 steps): 4.6 min on 16 vCPUs (Intel Xeon)"}, {"method": "HSE06, corrected for spin–orbit coupling", "program": "our DFT code", "structure_from": "HSE06", "spin_orbit_shift_from": {"formation energy": "r²SCAN+SOC in our DFT code"}, "values": {"formation energy": -1.753}, "vCPU_hours": 0.41, "longest_run": "Our DFT code, HSE06+SOC single point (2 atoms, 6×6×6 k-mesh): 80 s on 16 vCPUs (Intel Xeon)"}]}, "notes_on_the_results": {"notes_on_several_methods": [{"methods": ["r²SCAN", "r²SCAN+D3", "r²SCAN+D4", "r²SCAN+rVV10", "r²SCAN+rVV10, corrected for spin–orbit coupling", "r²SCAN, corrected for spin–orbit coupling"], "note": "r²SCAN binds trivalent Yb too weakly, by about 0.6 eV for each Yb atom beyond its usual error, and a compound of divalent Yb too weakly as well, in our tests against measurement."}]}}